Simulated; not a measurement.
{"formula": "Sr2Ga2Sn3", "space_group": "Cmcm", "property": "relaxed structure and formation energy", "method": {"name": "r²SCAN", "program": "dft", "known_error": "On alloys and other crystals with few anions or none in our tests, it missed measured formation enthalpies by 0.05 eV per atom and volumes by 1.5% on average. Its competing phases and elements may have used any of our builds. Put on one zero, their energies agreed within 0.13 meV per atom in nine of ten, but about one magnetic run in fifty ended in another state."}, "notes": ["The values with spin–orbit coupling rest on a further run, with no atom moved. All the others leave it out.", "The hull is built from a list of measured and predicted phases of these elements, in the same method. Most of those were relaxed by a learned potential and then loosely by DFT, which in a few left the potential's cell as it was.", "The states at the Fermi level are averaged over about 0.1 eV.", "A label such as Sr1 counts that element's sites, in the structure's order.", "The formation energy is relative to fcc Sr (ferromagnetic in r²SCAN, unlike the real metal; the moments lower that metal by about 8 meV per Sr atom), α-Ga and grey Sn.", "r²SCAN puts grey tin, the reference for Sn, about 0.1 eV per atom too far below white tin, the metal (against the real difference in Mehl et al., arXiv:2010.07168). So a metal's formation energy can be about 0.1 eV too high for each Sn atom, as our fit to measured intermetallics also finds, with a wide scatter. That changes its energy above the hull only where elemental Sn is a competing phase."], "structure": {"cell": {"a": 4.999, "b": 21.186, "c": 7.557}, "sites": [["Sr", "4c", 0, 0.0445, 0.25], ["Sr", "4c", 0, 0.8394, 0.25], ["Ga", "8f", 0, 0.3054, 0.5518], ["Sn", "4c", 0, 0.2152, 0.25], ["Sn", "8f", 0, 0.433, 0.0603]], "relaxed_in": "r²SCAN", "before_relaxation": {"source": "a calculated one from the Alexandria database", "space_group": "Cmcm", "cell": {"a": 5.089, "b": 21.337, "c": 7.504}, "sites": [["Sr", "4c", 0, 0.0427, 0.25], ["Sr", "4c", 0, 0.84, 0.25], ["Ga", "8f", 0, 0.3029, 0.5499], ["Sn", "4c", 0, 0.2121, 0.25], ["Sn", "8f", 0, 0.4319, 0.0563]]}}, "values": {"formation_energy_eV_per_atom": -0.443, "energy_above_hull_meV_per_atom": 116, "cohesive_energy_eV_per_atom": 3.16, "band_gap_eV": 0.0, "states_at_fermi_level_per_eV_per_atom": 0.43, "unenhanced_sommerfeld_coefficient_mJ_per_K2_per_mol_of_atoms": 1.01, "density_g_per_cm3": 5.57, "volume_Å3_per_atom": 28.58, "magnetic_order": "none", "formation_energy_with_spin_orbit_eV_per_atom": -0.444, "band_gap_with_spin_orbit_eV": 0.0, "states_at_fermi_level_with_spin_orbit_per_eV_per_atom": 0.43, "dimensions_of_bonding": 3, "is_polar": false, "nearest_neighbours_Å": {"Ga–Sn": 2.83, "Sr–Ga": 3.41, "Sr–Sn": 3.46}, "neighbours": {"Sr1": "9 Sn (4 at 3.46, 1 at 3.62 and 4 at 3.73 Å), 3 Sr (2 at 4.22 and 1 at 4.35 Å) and 4 Ga at 4.31 Å", "Sr2": "6 Ga (2 at 3.41 and 4 at 3.46 Å), 8 Sn (4 at 3.50, 2 at 3.63 and 2 at 3.95 Å) and 1 Sr at 4.35 Å", "Ga": "4 Sn (1 at 2.83, 2 at 2.95 and 1 at 2.98 Å), 1 Ga at 3.00 Å and 3 Sr (1 at 3.41 and 2 at 3.46 Å)", "Sn1": "6 Ga (4 at 2.95 and 2 at 2.98 Å) and 5 Sr (1 at 3.62, 2 at 3.63 and 2 at 3.95 Å)", "Sn2": "1 Ga at 2.83 Å, 2 Sn at 2.87 and 2.98 Å and 6 Sr (2 at 3.46, 2 at 3.50 and 2 at 3.73 Å)"}, "lowest_mixture_of_other_formulas": [{"formula": "SrSn2", "space_group": "P6_3mc", "share_of_atoms": 0.643, "formation_energy_eV_per_atom": -0.604, "structure_is_by_analogy": true}, {"formula": "SrGa4", "space_group": "I4/mmm", "share_of_atoms": 0.357, "formation_energy_eV_per_atom": -0.479, "structure_is_from": "the Materials Project"}], "energy_above_that_mixture_meV_per_atom": 116}, "notes_on_the_results": {"notes": ["DFT reaches this structure both by itself and after a learned potential has taken the relaxation's first steps. No distortion of lower symmetry was looked for, except any that an order of spins or orbitals brings, so the crystal may be unstable against one.", "Another structure of this formula, one from Alexandria in space group C2/m, lies 60 meV per atom below the crystal. That structure has a formation energy of −0.503 eV per atom and 27.2 Å³ per atom, and is listed with 7 atoms in its primitive cell. On its own mesh of k-points, that structure's gap is zero in r²SCAN.", "No lower state came from starting with parallel or opposed spins."]}, "run_times": {"relaxation_and_ground_state": ["The learned potential PET-MAD, first guess at the structure, which DFT may not use (14 atoms): 12 s on 4 vCPUs (AMD EPYC).", "r²SCAN single point, 4 runs (14 atoms): from 13 s (135 k-points, light settings) to 49 s (36 k-points, spin-polarised) on 4 vCPUs (Intel Xeon), summing to 96 s.", "r²SCAN single point, 9 runs: from 11 s (14 atoms, 135 k-points, spin-polarised, light settings) to 76 s (28 atoms, 96 k-points, spin-polarised, light settings) on 16 vCPUs (Intel Xeon), summing to 4.8 min.", "r²SCAN relaxation, 5 runs (14 atoms): from 11 s (36 k-points, 8 steps) to 46 s (144 k-points, 13 steps) on 16 vCPUs (Intel Xeon), summing to 2.1 min.", "r²SCAN single point with band energies (14 atoms, 120 k-points, bands at 123 k-points): 30 s on 16 vCPUs (Intel Xeon).", "r²SCAN single point with density of states (14 atoms, 48 k-points, 384-point k-mesh for the density of states): 17 s on 16 vCPUs (Intel Xeon).", "r²SCAN+SOC single point with density of states (14 atoms, 48 k-points, 384-point k-mesh for the density of states): 66 s on 16 vCPUs (Intel Xeon).", "Together these used 2.5 vCPU-hours."]}}